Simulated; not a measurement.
{"formula": "Cr2FeB2", "space_group": "Immm", "property": "optical response and colour of a metal", "method": {"name": "r²SCAN", "program": "dft", "known_error": "In our tests on 21 metals, its reflectance near 633 nm missed the measured one by 4 percentage points in the median, but by 19 to 28 in copper, TiN and AuAl₂, and in an earlier test by 38 in VN."}, "notes": ["The spectrum is that of independent particles, without local fields or spin–orbit coupling. The free electrons' damping isn't calculated, but taken as 0.1 eV. The transitions between bands are smeared by 0.1 eV, and their lifetimes, which would smooth peaks and dips, are left out.", "A reflectance is a flat surface's at normal incidence, and the colour is that of its mirror reflection in daylight. They and ε are means over polarisations. The film is free-standing and has that mean ε, and the sunlight is AM1.5G. The sphere is far smaller than the wavelength, and a value for a range is a mean over photon energy.", "These are the figures of the magnetic order that is given, and can change much with that order. The plasma energy and colour can be far off if the moments are false.", "The lowest plasmon is taken as the first energy at which ε₁ rises through zero with an ε₂ under 2, or under 5 if that zero is sharp. The strongest peak of energy loss can lie far higher. Over 8 eV ε₁ often grazes zero, so the plasmon can be many eV wide, and another zero could have counted. Its energy hasn't been tested against measurement.", "The remaining notes are on the crystal's structure and ground state.", "r²SCAN puts the magnetic metals Cr, Fe and Co too low in energy beside many of their compounds, so one that has been made can seem unstable, most of all where that element is among its competing phases.", "r²SCAN can give a metal moments that are too large, or that the real one lacks, and can choose the wrong order."], "caution": "The crystal's structure or ground state is in some doubt; see the notes after the results.", "structure": {"cell": {"a": 2.951, "b": 4.509, "c": 6.714}, "sites": [["Cr", "4i", 0, 0, 0.2951], ["Fe", "2b", 0, 0.5, 0.5], ["B", "4g", 0, 0.3075, 0]], "relaxed_in": "r²SCAN", "starting_structure": "a guess, made by putting other elements into another crystal's structure, and relaxing or resizing it with learned potentials"}, "values": {"unscreened_plasma_energy_of_free_electrons_eV": 2.9, "least_unscreened_plasma_energy_over_polarisations_eV": 2.61, "polarisation_of_plasmon_and_onset": "along b", "lowest_plasmon_eV": 11.09, "interband_onset_eV": null, "reflectance_percent": {"450 nm": 55, "550 nm": 54, "633 nm": 56, "650 nm": 56}, "permittivity_at_633_nm": {"ε1": 6.1, "ε2": 27}, "interband_ε2": {"0.5 eV": 69, "0.75 eV": 49, "1 eV": 38, "1.25 eV": 30, "1.5 eV": 29, "2 eV": 26, "3 eV": 20, "5 eV": 10}, "colour_CIELAB": {"L*": 79, "a*": 0, "b*": 0, "C*": 1}, "sunlight_absorbed_by_an_opaque_piece_percent": 43, "daylight_through_a_10_nm_film_percent": 17, "width_of_hyperbolic_range_eV": 0.0, "absorption_of_a_small_sphere_in_water_um2_per_um3": {"400 to 700 nm": 10, "700 to 1350 nm": 3.9}, "mean_interband_ε2_from_800_to_2500_nm": 41}, "ground_state": {"method": "r²SCAN", "program": "dft", "energy_above_hull_meV_per_atom": 100, "magnetic_order": "antiferromagnetic"}, "notes_on_the_results": {"notes": ["The free electrons' plasma energy is 2.90 eV (3.0 along a, 3.1 along b and 2.6 along c). The plasmon is given for light polarised along b, where the crystal conducts best. That polarisation's ε₁ first rises through zero at 0.38 eV, but with an ε₂ of 56 that is too damped to count as a plasmon. The lowest zero that is sharp, or has little loss, is the plasmon at 11.09 eV.", "For light polarised along b, the ε₂ of the transitions between bands is already over 1 at 0.3 eV, the lowest energy that is looked at, so no onset is given. A clear window, in which it stays under 1 just above the plasmon, is looked for only where the plasmon lies under 5 eV.", "At 633 nm, by axis, ε is 14 + 33i along a, 4.0 + 22i along b and −0.25 + 26i along c. Depending on the polarisation, it reflects 58% along a, 53% along b and 58% along c, a contrast of 5 points.", "The absorption of a small sphere of it in water has no strong, clear peak between 0.5 and 5 eV, but rises to 51 μm² per μm³ by 5 eV. The sphere's plasmon needs ε₁ near −3.5 and a small ε₂.", "From 3.77 eV to 4.75 eV, ε₁ is negative for one polarisation and positive for another, and that is the widest of several such stretches. But to count as hyperbolic it has to be larger in size than ε₂ in both, and no such range is 0.05 eV wide. Within that stretch it comes nearest at 4.08 eV, where ε is −4.3 + 13i along a, −4.3 + 14i along b and 2.0 + 11i along c.", "The remaining notes are on the crystal's structure and ground state.", "Another structure of this formula, one built by analogy with a form of Mo₂FeB₂, in space group P4/mbm, lies 74 meV per atom below the crystal."]}, "run_times": {"this_property": ["r²SCAN single point with independent-particle optics (10 atoms, 972 k-points, 486-point k-mesh for the optics, 114 bands, k·p interpolation between the k-points, spin-polarised): 39 s on 16 vCPUs (AMD EPYC)."]}}